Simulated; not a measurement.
{"formula": "Ba2PdH4", "space_group": "Pnma", "property": "electronic permittivity and Born charges", "method": {"name": "HSE06 perturbation theory, with the ions held, on the structure from r²SCAN", "program": "dft", "known_error": "In our tests of HSE06 on 19 crystals without moments, the electronic permittivity was typically 2% from the measured one, and at worst 35% too low."}, "notes": ["The indices and the reflectance, at normal incidence, hold well below the gap and above the vibrations, and the polarisability is by Clausius and Mossotti's relation. A single permittivity is a mean over directions, and the single index and the reflectance follow from the mean electronic permittivity. The principal indices are listed lowest first, and the birefringence is their spread.", "Tensors have x along a and y in the plane of a and b, and a Born tensor is that of the atom at its site's listed position, with a row for each direction of the field. An element's sites are numbered in the structure's order.", "The structure's stability wasn't tested in HSE06.", "The remaining notes are on the crystal's structure and ground state.", "The gap in r²SCAN is typically 20 to 30% too narrow, by our tests."], "caution": "Some of these results are doubtful; see the notes after them.", "structure": {"cell": {"a": 8.052, "b": 5.775, "c": 10.183}, "sites": [["Ba", "4c", 0.0131, 0.25, 0.1668], ["Ba", "4c", 0.3539, 0.25, 0.9034], ["Pd", "4c", 0.259, 0.25, 0.5804], ["H", "4c", 0.1715, 0.25, 0.4196], ["H", "4c", 0.4764, 0.25, 0.6112], ["H", "8d", 0.1787, 0.5048, 0.6561]], "relaxed_in": "r²SCAN", "starting_structure": "a calculated one from the Materials Project"}, "values": {"electronic_permittivity": 6.09, "refractive_index": 2.47, "principal_refractive_indices": [2.432, 2.458, 2.513], "birefringence": 0.082, "reflectance_below_the_gap": 0.179, "electronic_polarisability_Å3_per_formula_unit": 17.8, "electronic_permittivity_tensor": [[6.04, 0, 0], [0, 6.32, 0], [0, 0, 5.91]], "born_charges_e": [{"site": "Ba1", "mean": 2.3, "tensor": [[2.27, 0, 0.1], [0, 2.45, 0], [0, 0, 2.19]]}, {"site": "Ba2", "mean": 2.29, "tensor": [[2.33, 0, -0.09], [0, 2.18, 0], [0.06, 0, 2.34]]}, {"site": "Pd", "mean": -1.38, "tensor": [[-1.39, 0, 0.31], [0, -1.3, 0], [0.3, 0, -1.47]]}, {"site": "H1", "mean": -0.79, "tensor": [[-0.73, 0, -0.14], [0, -0.74, 0], [-0.14, 0, -0.91]]}, {"site": "H2", "mean": -0.8, "tensor": [[-0.93, 0, 0], [0, -0.77, 0], [-0.03, 0, -0.71]]}, {"site": "H3", "mean": -0.8, "tensor": [[-0.78, 0.07, 0.03], [0.11, -0.92, -0.19], [-0.01, -0.14, -0.72]]}]}, "ground_state": {"method": "r²SCAN", "program": "dft", "energy_above_hull_meV_per_atom": 0, "magnetic_order": "none"}, "notes_on_the_results": {"notes": ["Those differ slightly, which adds to the error of any difference between the runs, and can by itself fail a check.", "The field's first k-mesh was too coarse, so HSE06's response is from a finer one."]}, "run_times": {"this_property": ["HSE06 single point (28 atoms, 12 k-points): 20 s on 16 vCPUs (AMD EPYC).", "HSE06 DFPT permittivity and Born charges with their ground state (28 atoms, 12 k-points): 20 min on 32 vCPUs (Intel Xeon).", "r²SCAN DFPT permittivity and Born charges with their ground state (28 atoms, 12 k-points): 2.5 min on 16 vCPUs (Intel Xeon).", "r²SCAN DFPT permittivity and Born charges with their ground state (28 atoms, 36 k-points, further k-points of its own for the field's response): 35 s on 16 vCPUs (AMD EPYC).", "HSE06 DFPT permittivity and Born charges with their ground state (28 atoms, 54 k-points, further k-points of its own for the field's response): 4.2 min on 32 vCPUs (Intel Xeon).", "Together these used 14 vCPU-hours."]}}